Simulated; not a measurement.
{"formula": "CsF", "space_group": "Fm-3m", "property": "the elastic constants, and the bulk, shear and Young's moduli", "method": {"name": "small strains, starting from the crystal as relaxed in rev-vdW-DF2", "program": "VASP 6.6.1", "run_in": "rev-vdW-DF2", "as_run": ["VASP strained the relaxed crystal, in rev-vdW-DF2."], "in_general": "The cell is strained slightly along each independent direction, its atoms are relaxed, and the elastic constants are read from the stresses, in the ground state's own method and magnetic order. The moduli are Hill's means for a dense polycrystal at 0 K. They say how a perfect crystal gives at first, and nothing of when it yields or breaks. Our DFT code, VASP or ABINIT gives the forces and stresses, and our own scripts fit the constants to them. Outside our DFT code they also relax the atoms, and they correct VASP's stress for its cutoff."}, "notes": ["VASP strained the relaxed crystal, in rev-vdW-DF2."], "structure": {"cell": {"a": 6.002}, "sites": [["Cs", "4a", 0, 0, 0], ["F", "4b", 0.5, 0.5, 0.5]], "relaxed_in": "rev-vdW-DF2", "starting_structure": "a measured one from the Crystallography Open Database"}, "values": {"bulk_modulus_in_GPa": 26, "shear_modulus_in_GPa": 11, "Young's_modulus_in_GPa": 28}, "notes_on_the_results": {"notes": ["Elastic constants in GPa (atoms relaxed under strains of about 1%): C₁₁ = 51.8, C₁₂ = 12.4, C₄₄ = 7.1.", "A polycrystal, by Hill's mean: bulk modulus 25.6 GPa, shear modulus 10.8 GPa, Young's modulus 28.4 GPa, Poisson's ratio 0.31."]}, "run_times": {"this_calculation": ["The learned potential PET-OMat, finite-difference Hessian to precondition DFT's relaxation, 2 runs (2 atoms): 1 s each on 4 vCPUs (AMD EPYC).", "VASP, rev-vdW-DF2 relaxation in a fixed cell for the elastic constants, 2 runs (2 atoms, 7×7×7 k-mesh, 1 step): 17 to 23 s each on 16 vCPUs.", "Together these used 11 vCPU-minutes."]}}